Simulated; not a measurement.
{"formula": "TiPdIn", "space_group": "P6_3/mmc", "property": "a calculation that gave no result", "of": {"calculation": "magnetocrystalline anisotropy", "settings": {"functional": "r2SCAN", "self-consistent": false}}, "method": {"name": "magnetocrystalline anisotropy, for the crystal as relaxed in r²SCAN", "program": "dft"}, "caution": "The crystal's structure or ground state is in some doubt; see the notes after the results.", "structure": {"cell": {"a": 4.621, "c": 5.642}, "sites": [["Ti", "2a", 0, 0, 0], ["Pd", "2c", "1/3", "2/3", 0.25], ["In", "2d", "1/3", "2/3", 0.75]], "relaxed_in": "r²SCAN", "starting_structure": "a calculated one from the Alexandria database"}, "ground_state": {"method": "r²SCAN", "program": "dft", "energy_above_hull_meV_per_atom": 10, "magnetic_order": "antiferromagnetic"}, "notes_on_the_results": {"notes": ["The anisotropy is not settled, since the spins' response to spin–orbit coupling comes out unstable. An unstable response may be the method's fault, or the calculated collinear order may be no minimum.", "The remaining notes are on the crystal's structure and ground state.", "Only some starts reach its moments, and DFT often gives such a metal moments that the real one lacks, so this one's may not be real.", "In its magnetic order, a distortion shifts atoms by up to 0.03 Å, which is averaged out in the structure that is given."]}, "run_times": {"this_calculation": ["r²SCAN single point with force-theorem magnetic anisotropy, stopped by an error, 3 runs (24 atoms, 120 k-points, spin-polarised): 4.1 to 7.8 min each on 16 vCPUs (AMD EPYC), summing to 16 min."]}}